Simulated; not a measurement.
{"formula": "MgPb2As2", "space_group": "Cmc2_1", "property": "effective masses", "method": {"name": "r²SCAN+rVV10 without spin–orbit coupling or phonons, as the bare bands' conductivity masses, averaged over each edge's carriers at 300 K", "program": "The DFT code and BoltzTraP2 26.3.1", "known_error": "In our tests on two lead chalcogenides, of whose gaps spin–orbit coupling takes much, masses without it were about four times the measured ones or more."}, "notes": ["A carrier's mass is the harmonic mean over directions.", "The distance to the next band is the least at one k-point, among the states within 0.1 eV of the edge.", "Coordinates of k are in the reciprocal axes of the conventional cell.", "The remaining notes are on the crystal's structure and ground state.", "Without spin–orbit coupling, the gap in r²SCAN+rVV10 of a compound of Pb, Bi or Po can be far wider than the real one, as it is in PbTe and Bi₂Te₃.", "With spin–orbit coupling a gap in r²SCAN+rVV10 is usually too narrow, so it needn't be nearer the real one than the gap without."], "caution": "Some of these results are doubtful; see the notes after them.", "values": {"electron_mass_mₑ": 0.4, "electron_masses_by_direction_mₑ": {"along c": 0.19, "along b": 0.77, "along a": 1.1}, "electron_density_of_states_mass_mₑ": 0.83, "effective_density_of_conduction_states_at_300_K_per_cm3": 1.9e+19, "conduction_bottom_at": "near k = (0.46, 1, 0)", "distance_to_the_next_conduction_band_eV": 0.26, "hole_mass_mₑ": 0.35, "hole_masses_by_direction_mₑ": {"along c": 0.21, "along a": 0.43, "along b": 0.71}, "hole_density_of_states_mass_mₑ": 1.2, "effective_density_of_valence_states_at_300_K_per_cm3": 3.4e+19, "valence_top_at": "near k = (0.07, 1, 0.17)", "distance_to_the_next_valence_band_eV": 0.28}, "structure": {"cell": {"a": 4.261, "b": 14.997, "c": 8.491}, "sites": [["Mg", "4a", 0, 0.097, 0], ["Pb", "4a", 0, 0.3224, 0.1834], ["Pb", "4a", 0, 0.4125, 0.8258], ["As", "4a", 0, 0.0255, 0.719], ["As", "4a", 0, 0.2988, 0.5485]], "relaxed_in": "r²SCAN+rVV10", "starting_structure": "a calculated one from the Open Quantum Materials Database"}, "ground_state": {"method": "r²SCAN+rVV10", "program": "dft", "energy_above_hull_meV_per_atom": 55, "magnetic_order": "none"}, "notes_on_the_results": {"notes": ["Spin–orbit coupling, which is left out, takes much of HSE06's gap, so the real masses may be far from these, and even several times lighter.", "With spin–orbit coupling HSE06 leaves little or no gap, so the real crystal may be a semimetal without these band edges.", "The remaining notes are on the crystal's structure and ground state.", "The crystal's relaxation moved far from the starting structure.", "Spin–orbit coupling takes the ground state's density of states at the Fermi level from 0.00 to 0.03 per eV per atom."]}, "run_times": {"this_property": ["r²SCAN+rVV10 single point with band energies, 6 runs (10 atoms, 96 k-points): from 14 s (bands at 320 k-points) to 41 s (bands at 244 k-points) on 16 vCPUs, summing to 2.5 min.", "r²SCAN+rVV10 single point with band energies (10 atoms, 96 k-points, bands at 2 k-points): 18 s on 4 vCPUs (Intel Xeon).", "BoltzTraP2, band interpolation and Boltzmann transport (10 atoms, 4 bands, 679 irreducible k-points): 44 s on 4 vCPUs (AMD EPYC).", "Together these used 44 vCPU-minutes."]}}